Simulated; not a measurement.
{"formula": "La5Mo4O16", "space_group": "P1", "property": "relaxed structure and formation energy", "method": {"name": "r²SCAN+U (U = 2.7 eV on Mo)", "program": "dft", "known_error": "On oxides and halides with a U in our tests, it missed measured formation enthalpies by 0.03 eV per atom and volumes by 1% on average. Its competing phases and elements may have used any of our builds. Put on one zero, their energies agreed within 0.13 meV per atom in nine of ten, but about one magnetic run in fifty ended in another state."}, "notes": ["DFT took every step of the relaxation. No distortion of lower symmetry was looked for, except any that an order of spins or orbitals brings, so the crystal may be unstable against one.", "The hull is built from a list of measured and predicted phases of these elements, in the same method. Most of those were relaxed by a learned potential and then loosely by DFT, which in a few left the potential's cell as it was.", "The energies of the metals with a U, and of O₂, F₂ and Cl₂, each have a shift that is fitted to measured formation enthalpies.", "A label such as La1 counts that element's sites, in the structure's order.", "The formation energy is relative to double hcp La, Mo's fitted energy and O₂'s fitted energy.", "The gap in r²SCAN+U may be too narrow, but a U on Mo or W can also open a gap in a crystal that is really a metal.", "r²SCAN+U can choose the wrong magnetic order, or give one to a crystal that really has none.", "With a U, an order of the d orbitals can distort a crystal far more than it really does."], "caution": "Some of these results are doubtful; see the notes after them.", "structure": {"cell": {"a": 5.651, "b": 5.66, "c": 10.48, "alpha": 93.53, "beta": 93.95, "gamma": 90.07}, "sites": [["La", "1a", 0, 0, 0], ["La", "1a", 0.0288, 0.5081, 0.724], ["La", "1a", 0.4713, 0.9701, 0.3087], ["La", "1a", 0.5137, 0.0232, 0.7135], ["La", "1a", 0.9593, 0.4819, 0.2972], ["Mo", "1a", 0.4331, 0.4351, 0.1132], ["Mo", "1a", 0.4952, 0.4946, 0.5087], ["Mo", "1a", 0.5557, 0.5557, 0.9021], ["Mo", "1a", 0.9942, 0.9929, 0.5083], ["O", "1a", 0.0701, 0.0762, 0.6816], ["O", "1a", 0.1837, 0.2827, 0.4627], ["O", "1a", 0.2096, 0.2101, 0.1811], ["O", "1a", 0.2219, 0.6846, 0.1478], ["O", "1a", 0.2907, 0.7744, 0.8675], ["O", "1a", 0.2978, 0.8085, 0.5057], ["O", "1a", 0.3038, 0.3085, 0.9426], ["O", "1a", 0.4511, 0.4511, 0.7038], ["O", "1a", 0.5411, 0.5436, 0.3144], ["O", "1a", 0.6822, 0.223, 0.1494], ["O", "1a", 0.6841, 0.6795, 0.07], ["O", "1a", 0.6902, 0.1784, 0.5094], ["O", "1a", 0.7736, 0.2905, 0.8684], ["O", "1a", 0.779, 0.7825, 0.8324], ["O", "1a", 0.8106, 0.7021, 0.5502], ["O", "1a", 0.9199, 0.9158, 0.3329]], "relaxed_in": "r²SCAN+U (U = 2.7 eV on Mo)", "before_relaxation": {"source": "a calculated one from the Materials Project", "space_group": "P-1", "cell": {"a": 5.72, "b": 5.724, "c": 10.567, "alpha": 93.49, "beta": 94.06, "gamma": 90.16}, "sites": [["La", "1a", 0, 0, 0], ["La", "2i", 0.0328, 0.514, 0.7164], ["La", "2i", 0.4823, 0.971, 0.2958], ["Mo", "1b", 0, 0, 0.5], ["Mo", "1h", 0.5, 0.5, 0.5], ["Mo", "2i", 0.4423, 0.4414, 0.1053], ["O", "2i", 0.0802, 0.0886, 0.6753], ["O", "2i", 0.1855, 0.289, 0.4503], ["O", "2i", 0.2183, 0.2122, 0.1739], ["O", "2i", 0.2219, 0.6978, 0.1389], ["O", "2i", 0.2996, 0.7779, 0.8602], ["O", "2i", 0.3058, 0.8176, 0.4971], ["O", "2i", 0.3084, 0.3106, 0.9353], ["O", "2i", 0.4484, 0.4499, 0.6955]]}}, "values": {"formation_energy_eV_per_atom": -2.991, "energy_above_hull_meV_per_atom": 19, "band_gap_eV": 1.27, "gap_is_direct": false, "least_direct_gap_eV": 1.61, "density_g_per_cm3": 6.64, "volume_Å3_per_atom": 13.35, "magnetic_order": "ferrimagnetic", "kind_of_order_is_decided_in_this_method": true, "net_moment_μB_per_formula_unit": 3.0, "dimensions_of_bonding": 3, "is_polar": true, "nearest_neighbours_Å": {"Mo–O": 1.87, "La–O": 2.36}, "neighbours": {"La1 and La3": "8 O at 2.36 to 2.90 Å [more O from 3.16 Å]", "La2 and La5": "8 O (6 at 2.39 to 2.55 and 2 at 2.96 to 3.13 Å) [more O from 3.26 Å]", "La4": "11 O (7 at 2.37 to 2.65 and 4 at 3.01 to 3.25 Å) [1 more O at 3.51 Å]", "Mo1 and Mo3": "6 O at 1.88 to 2.20 Å and 1 Mo at 2.50 Å [MoO₆ octahedron, uneven bonds, angles 78 to 104°]", "Mo2": "6 O (2 at 2.10, 2 at 2.11 and 2 at 2.14 Å) [MoO₆ octahedron, angles 86 to 94°]", "Mo4": "6 O at 1.87 to 2.06 Å [MoO₆ octahedron, uneven bonds]", "O1 and O16": "1 Mo at 1.87 to 1.88 Å and 2 La at 2.47 to 2.55 Å", "O2 and O15": "2 Mo at 2.03 to 2.14 Å (146° apart) and 3 La (1 at 2.41 to 2.45 and 2 at 2.90 to 3.13 Å)", "O3, O4, O5 and O13": "1 Mo at 1.88 to 1.99 Å and 3 La at 2.40 to 2.69 Å", "O6, O8, O9 and O12": "2 Mo at 2.01 to 2.20 Å and 2 La at 2.41 to 2.65 Å", "O7": "2 Mo at 1.98 and 2.08 Å (76° apart) and 3 La (1 at 2.57, 1 at 2.96 and 1 at 3.11 Å)", "O10": "1 Mo at 1.88 Å and 3 La (1 at 2.53, 1 at 2.61 and 1 at 2.72 Å)", "O11": "2 Mo at 1.95 and 2.07 Å (77° apart) and 2 La at 2.71 and 3.03 Å", "O14": "1 Mo at 2.00 Å and 3 La (1 at 2.36, 1 at 2.37 and 1 at 2.39 Å)"}, "shortest_distances_of_other_pairs_Å": {"La–Mo": 3.37, "La–La": 3.88}, "lowest_mixture_of_other_formulas": [{"formula": "La2Mo2O7", "space_group": "I4_1/a", "share_of_atoms": 0.44, "formation_energy_eV_per_atom": -2.919, "structure_is_by_analogy": true}, {"formula": "La2MoO6", "space_group": "I4_1/acd", "share_of_atoms": 0.36, "formation_energy_eV_per_atom": -3.151, "structure_is_from": "the Materials Project"}, {"formula": "LaMoO3", "space_group": "Pnma", "share_of_atoms": 0.2, "formation_energy_eV_per_atom": -2.956, "structure_is_by_analogy": true}], "energy_above_that_mixture_meV_per_atom": 19}, "notes_on_the_results": {"notes": ["The crystal's relaxation began in space group P-1 with 25 atoms in the primitive cell, and didn't keep that symmetry.", "Through its 8 to 11 O, each La shares faces with 0 to 1 La and 0 to 4 Mo, edges with 4 to 7 La and 2 to 6 Mo, and corners with 1 to 5 La and 0 to 6 Mo. Through its 6 O, each Mo shares faces with 1 to 3 La, edges with 2 to 5 La and 0 to 1 Mo, and corners with 2 to 5 La and 1 to 6 Mo (Mo–O–Mo 146 to 153°).", "Started from a learned potential's guess instead, DFT relaxes the crystal into another form, which isn't clearly lower.", "The La₂Mo₂O₇ in the mixture lies 69 meV per atom below a measured form, which is in space group Pnnm (COD 1005043).", "Another structure of this formula, one from the Materials Project in space group P-1, lies 10 meV per atom above the crystal.", "Occupations of the d shells' natural orbitals, out of 1 for each spin, with U = 2.7 eV on Mo: Mo4, majority 0.97, 0.41, 0.36, 0.34, 0.33 and minority 0.39, 0.36, 0.32, 0.31, 0.23; Mo2, majority 0.97 × 2, 0.96, 0.30, 0.29 and minority 0.27, 0.26, 0.13, 0.12, 0.11; Mo1, majority 0.76, 0.40, 0.35, 0.33, 0.30 and minority 0.59, 0.39, 0.35 × 2, 0.31; Mo3, majority 0.90, 0.66, 0.38, 0.35, 0.30 and minority 0.46, 0.36, 0.33, 0.26, 0.21.", "The electrons with a U may settle in several states, and this is the lowest that a search found in this cell. The orbitals with a U have less symmetry than the starting structure, and the atoms were free to follow.", "The band gap runs from the top of the valence bands at the zone-boundary point k = (0.5, 0.5, −0.5) in the majority spin to the bottom of the conduction bands at the zone-boundary point k = (0.5, 0.5, −0.5) in the other. The least direct gap within one spin lies at the zone-boundary point k = (0.5, 0.5, −0.5). Here k is in the reciprocal axes of the conventional cell.", "A U works against bonds between atoms of Mo or W, and favours moments in their place. In our tests on real crystals that kept such bonds, the U raised the energies above the hull of four oxides of the type A₂Mo₃O₈ by 90 to 125 meV per atom, but those of two other oxides by under 40. There are such bonds in this crystal, whose energy above the hull may therefore be much too high, unless the competing phases have them too."]}, "run_times": {"relaxation_and_ground_state": ["The learned potential PET-MAD, first guess at the structure, which DFT may not use (25 atoms): 11 s on 4 vCPUs (AMD EPYC).", "r²SCAN+U single point, 82 runs: from 11 s (25 atoms, 60 k-points, light settings) to 4.1 min (50 atoms, 64 k-points, spin-polarised) on 16 vCPUs (AMD EPYC), summing to 68 min.", "r²SCAN+U single point (25 atoms, 32 k-points, light settings): 53 s on 4 vCPUs (AMD EPYC).", "r²SCAN+U search for the lowest filling of the orbitals, 4 runs (25 atoms, 8 k-points, spin-polarised, light settings): 6.9 to 21 min each on 4 vCPUs (AMD EPYC), summing to 51 min.", "r²SCAN+U search for the lowest filling of the orbitals, 2 runs (50 atoms, spin-polarised, light settings): 34 s (4 k-points) and 42 s (8 k-points) on 16 vCPUs (AMD EPYC).", "r²SCAN+U relaxation, 20 runs: from 39 s (25 atoms, 32 k-points, spin-polarised, 8 steps) to 5.6 min (50 atoms, 16 k-points, spin-polarised, 20 steps) on 16 vCPUs (AMD EPYC), summing to 39 min.", "r²SCAN+U single point, 4 runs (50 atoms, 32 k-points, spin-polarised, light settings): 2.5 to 2.8 min each on 16 vCPUs (AMD EPYC), summing to 11 min.", "r²SCAN+U single point with band energies, 2 runs (25 atoms, 120 k-points, spin-polarised): 76 s (bands at 47 k-points) and 1.8 min (bands at 107 k-points) on 16 vCPUs (AMD EPYC).", "Together these used 36 vCPU-hours."]}}